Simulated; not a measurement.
{"formula": "LiAl(PO4)(OH)", "space_group": "P-1", "property": "electronic permittivity and Born charges", "method": {"name": "HSE06 perturbation theory, with the ions held, on the structure from r²SCAN", "program": "dft", "known_error": "In our tests of HSE06 on 19 crystals without moments, the electronic permittivity was typically 2% from the measured one, and at worst 35% too low, but no tested crystal was molecular or hydrogen-bonded."}, "notes": ["The indices and the reflectance, at normal incidence, hold well below the gap and above the vibrations, and the polarisability is by Clausius and Mossotti's relation. A single permittivity is a mean over directions, and the single index and the reflectance follow from the mean electronic permittivity. The principal indices are listed lowest first, and the birefringence is their spread.", "Tensors have x along a and y in the plane of a and b, and a Born tensor is that of the atom at its site's listed position, with a row for each direction of the field. An element's sites are numbered in the structure's order.", "The structure's stability wasn't tested in HSE06.", "The remaining notes are on the crystal's structure and ground state.", "The gap in r²SCAN is typically 20 to 30% too narrow, by our tests."], "values": {"electronic_permittivity": 2.6, "refractive_index": 1.61, "principal_refractive_indices": [1.6, 1.61, 1.63], "birefringence": 0.029, "reflectance_below_the_gap": 0.055, "electronic_polarisability_Å3_per_formula_unit": 6.68, "electronic_permittivity_tensor": [[2.64, 0.02, 0.02], [0.02, 2.6, 0.01], [0.02, 0.01, 2.57]], "born_charges_e": [{"site": "Li", "mean": 1.1, "tensor": [[1.18, -0.01, -0.02], [-0.06, 1.12, -0.03], [-0.02, -0.06, 1.02]]}, {"site": "Al1", "mean": 3.14, "tensor": [[3.48, -0.07, -0.03], [0.08, 2.83, 0.08], [0.18, 0.4, 3.09]]}, {"site": "Al2", "mean": 3.25, "tensor": [[2.93, -0.16, -0.05], [0.07, 3.6, 0.05], [0.32, -0.14, 3.21]]}, {"site": "H", "mean": 0.55, "tensor": [[0.79, 0.16, 0.05], [0.16, 0.44, 0.05], [0, 0.02, 0.42]]}, {"site": "P", "mean": 3.46, "tensor": [[3.46, 0.06, 0.17], [-0.09, 3.56, 0.05], [-0.02, 0.05, 3.36]]}, {"site": "O1", "mean": -1.72, "tensor": [[-2.17, 0.09, 0.56], [0.1, -1.44, -0.05], [0.55, -0.09, -1.54]]}, {"site": "O2", "mean": -1.49, "tensor": [[-1.51, -0.06, 0.17], [-0.09, -1.3, 0.13], [0.15, 0.16, -1.66]]}, {"site": "O3", "mean": -1.72, "tensor": [[-1.51, 0.15, -0.19], [0.14, -1.99, 0.6], [-0.22, 0.63, -1.67]]}, {"site": "O4", "mean": -1.68, "tensor": [[-1.32, 0.03, -0.08], [0.08, -2.21, -0.6], [-0.08, -0.62, -1.52]]}, {"site": "O5", "mean": -1.7, "tensor": [[-2.12, -0.31, -0.61], [-0.32, -1.41, -0.22], [-0.6, -0.22, -1.56]]}]}, "measured": ["Measured: refractive index 1.629 (at 589 nm, middle principal value).", "Measured: refractive index 1.6211 (at 589 nm, least principal value)."], "structure": {"cell": {"a": 5.032, "b": 5.192, "c": 7.037, "alpha": 106.55, "beta": 109.33, "gamma": 97.93}, "sites": [["Li", "2i", 0.2508, 0.6088, 0.1837], ["Al", "1a", 0, 0, 0], ["Al", "1b", 0, 0, 0.5], ["H", "2i", 0.3407, 0.0703, 0.347], ["P", "2i", 0.3255, 0.6411, 0.7674], ["O", "2i", 0.1211, 0.673, 0.8905], ["O", "2i", 0.139, 0.9594, 0.2746], ["O", "2i", 0.2611, 0.7902, 0.6047], ["O", "2i", 0.3034, 0.3319, 0.6611], ["O", "2i", 0.3562, 0.2392, 0.0724]], "relaxed_in": "r²SCAN", "starting_structure": "a measured one from the Crystallography Open Database"}, "ground_state": {"method": "r²SCAN", "program": "dft", "energy_above_hull_meV_per_atom": 0, "magnetic_order": "none"}, "run_times": {"this_property": ["HSE06 single point (18 atoms, 18 k-points): 9 s on 16 vCPUs (AMD EPYC).", "HSE06 DFPT permittivity and Born charges with their ground state (18 atoms, 18 k-points, further k-points of its own for the field's response): 44 s on 16 vCPUs (AMD EPYC).", "Together these used 14 vCPU-minutes."]}}